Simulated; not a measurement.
{"formula": "Mg3Cd2O4(OH)2", "space_group": "P-3m1", "property": "spin–orbit splittings at the band edges", "method": {"name": "r²SCAN with spin–orbit coupling", "program": "dft", "known_error": "In our tests on 11 semiconductors with no atom heavier than tellurium, r²SCAN's split-off energies were typically 5% under the measured ones (in Carrier and Wei, arXiv:cond-mat/0403409), while its gaps are usually too narrow, and its spin splittings have had only one test against measurement (Sakano et al., arXiv:1205.3005)."}, "notes": ["The bands, and so the gap, were made self-consistent with spin–orbit coupling, with no atom moved.", "The crystal has an inversion, which with time reversal keeps every level twofold, so no band's spins are split.", "The remaining notes are on the crystal's structure and ground state.", "The gap in r²SCAN+rVV10 is typically 20 to 30% too narrow, by our tests."], "values": {"r²SCAN_gap_without_the_coupling_eV": 2.58, "r²SCAN_gap_with_the_coupling_eV": 2.58, "valence_top_at": "Γ", "conduction_bottom_at": "Γ", "valence_spin_splitting_meV": 0, "valence_spin_splitting_coefficient_α_eV_Å": 0, "conduction_spin_splitting_meV": 0, "conduction_spin_splitting_coefficient_α_eV_Å": 0}, "structure": {"cell": {"a": 3.126, "c": 15.317}, "sites": [["Mg", "1a", 0, 0, 0], ["Mg", "2d", "1/3", "2/3", 0.3421], ["Cd", "2d", "1/3", "2/3", 0.8293], ["O", "2c", 0, 0, 0.2669], ["O", "2d", "1/3", "2/3", 0.0746], ["O", "2d", "1/3", "2/3", 0.5906], ["H", "2d", "1/3", "2/3", 0.5279]], "relaxed_in": "r²SCAN+rVV10", "starting_structure": "a calculated one, made by putting other elements into a structure from the Materials Project or the Crystallography Open Database and relaxing it with the learned potential PET-OMat"}, "ground_state": {"method": "r²SCAN+rVV10", "program": "dft", "energy_above_hull_meV_per_atom": 45, "magnetic_order": "none"}, "notes_on_the_results": {"notes": ["Without the coupling, neither edge is a threefold level that lies clear of the other bands, so no split-off energy is given."]}, "run_times": {"this_property": ["r²SCAN single point, 2 runs (13 atoms): 6 s (144 k-points) and 10 s (288 k-points) on 4 vCPUs (Intel Xeon).", "r²SCAN single point with band energies, 2 runs (13 atoms, 144 k-points): 9 s (bands at 8 k-points) and 13 s (bands at 71 k-points) on 4 vCPUs (Intel Xeon).", "r²SCAN+SOC single point with band energies (13 atoms, 144 k-points, with a search for the band edges over many further k-points): 13 s on 16 vCPUs (Intel Xeon).", "Together these used 6.0 vCPU-minutes."]}}